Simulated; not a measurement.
{"formula": "MnRuRhSi", "space_group": "F-43m", "property": "band gap", "method": {"name": "HSE06, without phonons or spin–orbit coupling", "program": "dft", "known_error": "In our tests HSE06 closed several narrow gaps, of up to 0.3 eV, and an optical one of 0.75 eV. A zero can also be false where the real crystal has a lower symmetry."}, "notes": ["The remaining notes are on the crystal's structure and ground state.", "r²SCAN can give a metal moments that are too large, or that the real one lacks, and can choose the wrong order."], "caution": "The crystal's structure or ground state is in some doubt; see the notes after the results.", "values": {"band_gap_eV": 0.0}, "structure": {"cell": {"a": 5.918}, "sites": [["Mn", "4a", 0, 0, 0], ["Ru", "4c", 0.25, 0.25, 0.25], ["Rh", "4d", 0.75, 0.75, 0.75], ["Si", "4b", 0.5, 0.5, 0.5]], "relaxed_in": "r²SCAN", "starting_structure": "a calculated one from the Alexandria database"}, "ground_state": {"method": "r²SCAN", "program": "dft", "energy_above_hull_meV_per_atom": 15, "band_gap_eV": 0.0, "magnetic_order": "antiferromagnetic"}, "notes_on_the_results": {"notes": ["The remaining notes are on the crystal's structure and ground state.", "In its magnetic order, a distortion strains the crystal by up to 0.3% and shifts atoms by up to 0.04 Å, which is averaged out in the structure that is given."]}, "run_times": {"this_property": ["HSE06 single point with band energies (16 atoms, 100 k-points, bands at 7 k-points, spin-polarised): 2.1 min on 16 vCPUs (AMD EPYC).", "HSE06 single point (16 atoms, 100 k-points, spin-polarised): 54 s on 16 vCPUs (AMD EPYC).", "Together these used 48 vCPU-minutes."]}}